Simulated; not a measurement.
{"reaction": "SiCl4(NCMe) → SiCl4 + MeCN", "what": "Loss of NCMe from (acetonitrile)tetrachlorosilicon as a neutral molecule, in the gas", "ligands": {"NCMe": "acetonitrile"}, "about": "Each species is calculated as one uncharged molecule in vacuum, in its lowest form found, whatever its form in a real solid, liquid or vapour. Molecules are chosen to fill series, and some have never been made.", "series": ["Loss of NCMe from MCl4(NCMe) as a neutral molecule, in the gas", "Loss of L from SiCl4L as a neutral molecule, in the gas"], "method": {"program": "The DFT code, in Gaussian basis sets, with all electrons and scalar relativity (X2C).", "structures": "Shapes, conformers and spins were searched with the learned potential OrbMol-v2. The lowest few of each spin were then relaxed in PBE0-D3(BJ), which also gave the harmonic vibrations. That used x2c-TZVPPall on C and H, and the energies' basis on other atoms.", "energies": "Single points on those structures, each with a search for lower electronic states, in x2c-TZVPPall (quadruple zeta from K on) with added diffuse functions, and with no counterpoise correction. Open shells are unrestricted, and so is a singlet where that lowers it. Each species has the spin that is lowest in ωB97M-V, which is the main method. ωB97M(2) is a double hybrid.", "CCSD(T)": "On restricted Hartree–Fock orbitals, in x2c-TZVPPall, plus MP2's change on going to x2c-QZVPPall with added diffuse functions. Hf to Hg instead have cc-pwCVTZ-PP and cc-pwCVQZ-PP, with core potentials. The valence is correlated, with any shells just under it, and the rest is frozen. It isn't extrapolated to a complete basis.", "thermal_terms": "An ideal gas at 1 bar, of rigid rotors with PBE0-D3(BJ)'s unscaled harmonic vibrations. The entropy of modes under about 100 cm⁻¹ is damped by Grimme's formula. Only one conformer counts, so entropies and free energies of floppy molecules are rough. All the methods share these terms, and the spin–orbit shift.", "charges_and_bond_orders": "Intrinsic charges and spin populations come from the DFT code's own form of intrinsic atomic orbitals, and bond orders are Wiberg–Mayer indices in similar orbitals.", "spin_orbit_coupling": "Only degenerate radicals' first-order lowering is counted, from their PBE0 orbitals, or for a free atom from the DFT code's built-in PBE atom."}, "check_against_measurements": "This reaction counts as unchecked, as the check had too few cases like it. On 25 measured binding enthalpies of neutral ligands (mostly CO on transition metals, and amines and ethers on group 13), ωB97M-V is off by a mean of 13 kJ/mol (12%), and misses the marks that were set beforehand.", "check_of_the_search": "Of 139 random reactions that were searched again, with 2.5 times the effort and other random starts, 0 of 263 species and 2 of 32 saddles came out over 4 kJ/mol lower. The largest fall in a barrier was 41 kJ/mol (13%). The reaction enthalpies moved by a mean of 0.1 kJ/mol (0.04%). That leaves out 1 whose repeat hadn't ended.", "products_less_reactants": {"enthalpy_at_298_K_kJ_per_mol": {"ωB97M-V": 7.0, "PBE0-D3(BJ)": 7.3, "r²SCAN-D4": 6.3, "ωB97M(2)": 6.1, "CCSD(T)": 6.3}, "agreement": "The 5 values agree on its sign. They span 1 kJ/mol, or 16% of ωB97M-V's.", "its_parts_kJ_per_mol": {"ωB97M-V electronic energy": 12.0, "spin–orbit shift": 0.0, "PBE0-D3(BJ) zero-point energy": -1.5, "heating to 298 K": -3.5}, "PBE0-D3(BJ)_entropy_at_298_K_J_per_mol_K": 103, "ωB97M-V_Gibbs_energy_at_1_bar_kJ_per_mol": {"298 K": -24, "500 K": -50, "700 K": -76}, "D3(BJ)_dispersion's_part_of_PBE0's_value_kJ_per_mol": 10.6}, "the_broken_bond_in_PBE0-D3(BJ)": {"ligand": "NCMe", "binds": "not bonded to the centre", "distances_Å": {"Si–N": 3.934}, "bond_order": 0.0, "ligand's_intrinsic_charge_e": 0.0, "ligand's_Bader_charge_e": 0.0, "electronic_energy_to_part_the_unrelaxed_fragments_kJ_per_mol": 13, "their_relaxation_afterwards_kJ_per_mol": {"the rest": 0, "the ligand": 0}}, "ceilings_on_the_rate": {"method": "A rough ceiling, as no path was searched: the equilibrium constant, times the rate at which the two products would rejoin if every collision of hard spheres 5 Å across did so, and at most kT/h. A barrier to rejoining, a change of spin or the need to line up makes the real rate lower, perhaps by powers of ten. It's the forward rate alone, in the high-pressure limit, so a small molecule at a reactor's pressure can be far slower, and a surface far faster. The rates aren't checked against measurements, and an error of 10 kJ/mol changes one 8-fold at 300 °C. The methods share their entropies, whose error can be tenfold too, and isn't in the spread.", "200 °C": "In every method it's at the cap that kT/h sets, 10^13.0 per s, so the energies don't limit it.", "300 °C": "In every method it's at the cap that kT/h sets, 10^13.1 per s, so the energies don't limit it.", "400 °C": "In every method it's at the cap that kT/h sets, 10^13.1 per s, so the energies don't limit it."}, "species": [{"species": "SiCl4(NCMe)", "name": "(acetonitrile)tetrachlorosilicon", "formula": "C2H3Cl4NSi", "spin": "singlet", "starts_relaxed": {"by the learned potential": 48, "by DFT, until clearly higher": 5}, "in_PBE0-D3(BJ)": {"bonds_to_the_centre": [{"ligand": "Cl", "count": 3, "distances_Å": {"Si–Cl": 2.024}, "bond_order": 0.9, "relaxed_force_constant_N_per_m": 303, "ligand's_intrinsic_charge_e": -0.28}, {"ligand": "Cl", "count": 1, "distances_Å": {"Si–Cl": 2.011}, "bond_order": 0.93, "relaxed_force_constant_N_per_m": 319, "ligand's_intrinsic_charge_e": -0.26}, {"ligand": "NCMe", "count": 1, "binds": "not bonded to the centre", "distances_Å": {"Si–N": 3.934}, "bond_order": 0.0, "ligand's_intrinsic_charge_e": 0.0}], "angles_degrees": {"Cl–Si–Cl": [109, 110]}, "centre's_charge_e": {"intrinsic": 1.13, "Bader": 2.96}, "dipole_moment_D": 3.49, "highest_filled_level_eV": -9.41, "orbital_gap_eV": 8.56, "zero_point_energy_kJ_per_mol": 139.9, "entropy_at_298_K_J_per_mol_K": 471, "strongest_harmonic_infrared_bands_[cm⁻¹,km/mol]": [[216, 15], [611, 346], [631, 154], [1464, 18], [2390, 12]], "atoms_Å": "Si 0.000 0.000 0.000; Cl -0.012 1.822 0.881; Cl 0.404 -1.400 1.409; Cl -1.789 -0.364 -0.844; Cl 1.458 -0.035 -1.406; C 2.223 -3.812 -0.868; C 0.886 -3.637 -1.394; N -0.175 -3.490 -1.809; H 2.634 -2.846 -0.575; H 2.869 -4.258 -1.625; H 2.199 -4.464 0.005"}}, {"species": "SiCl4", "name": "silicon tetrachloride", "formula": "Cl4Si", "spin": "singlet", "starts_relaxed": {"by the learned potential": 16, "by DFT, until clearly higher": 3}, "in_PBE0-D3(BJ)": {"bonds_to_the_centre": [{"ligand": "Cl", "count": 4, "distances_Å": {"Si–Cl": 2.022}, "bond_order": 0.91, "relaxed_force_constant_N_per_m": 307, "ligand's_intrinsic_charge_e": -0.28}], "angles_degrees": {"Cl–Si–Cl": [109, 110]}, "centre's_charge_e": {"intrinsic": 1.13, "Bader": 2.96}, "dipole_moment_D": 0.0, "highest_filled_level_eV": -9.56, "orbital_gap_eV": 8.68, "zero_point_energy_kJ_per_mol": 19.2, "entropy_at_298_K_J_per_mol_K": 332, "strongest_harmonic_infrared_bands_[cm⁻¹,km/mol]": [[216, 16], [619, 517]], "atoms_Å": "Si 0.000 0.000 0.000; Cl 1.470 -1.113 -0.829; Cl 0.622 1.916 0.169; Cl -0.445 -0.730 1.832; Cl -1.647 -0.074 -1.170"}}, {"species": "MeCN", "name": "acetonitrile", "formula": "C2H3N", "smiles": "CC#N", "spin": "singlet"}], "notes_on_the_results": {"remarks": ["In the lowest form found, NCMe is only loosely held, over 1.3 times the sum of the covalent radii from the centre."]}, "run_times": ["search over shapes, conformers and spins, with the learned potential OrbMol-v2, 3 runs (5 to 11 atoms): 12 to 85 s each on 4 vCPUs (AMD EPYC, Intel Xeon).", "PBE0-D3(BJ) relaxations and vibrations, in the DFT code (11 atoms): 373 s on 8 vCPUs (AMD EPYC).", "single points in four functionals, with PBE0's charges and bond orders, in the DFT code (11 atoms): 82 s on 8 vCPUs (AMD EPYC).", "PBE0-D3(BJ) relaxations and vibrations, in the DFT code, 2 runs (5 to 6 atoms): 22 to 87 s each on 4 vCPUs (AMD EPYC).", "single points in four functionals, with PBE0's charges and bond orders, in the DFT code, 2 runs (5 to 6 atoms): 14 to 20 s each on 4 vCPUs (AMD EPYC).", "CCSD(T) in a triple-zeta basis, and MP2 in a quadruple-zeta one, in the DFT code (11 atoms): 149 s on 16 vCPUs (AMD EPYC).", "CCSD(T) in a triple-zeta basis, and MP2 in a quadruple-zeta one, in the DFT code (5 atoms): 15 s on 8 vCPUs (AMD EPYC).", "CCSD(T) in a triple-zeta basis, and MP2 in a quadruple-zeta one, in the DFT code (6 atoms): 6 s on 4 vCPUs (AMD EPYC).", "PBE0-D3(BJ) single points of the two unrelaxed fragments, in the DFT code (5 atoms): 9 s on 4 vCPUs (AMD EPYC)."]}